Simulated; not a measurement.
{"property": "binding of a point defect to a dislocation", "host": "GaSb", "host_structure": "zinc-blende", "dislocation": "30° Shockley partial", "burgers_vector": "1/6⟨112⟩, 2.50 Å long", "line": "⟨110⟩", "glide_plane": "{111}", "core": "Sb core", "form": "glide set, with its core atoms paired along the line", "defect": "Mn in place of Ga", "series": ["Substitutes for Ga, and its vacancy, at the 30° Shockley partial (Sb core) in GaSb, by defect", "Mn in place of Ga at the dislocations of GaSb, by dislocation"], "definition": "The defect's energy in the perfect crystal less that at its best place found at the core, each over the same cell without it, so that a positive value means attraction. The defect is defined by the atoms added and removed, and may take any shape. The main value has the Fermi level at the middle of each method's own gap, and on each side the charge that HSE06 makes stable there, among those found. The cores' own bands keep their filling.", "cell": "A periodic cell of 576 atoms, 17.3 Å long along the line, has two straight dislocations of opposite sign, joined by a ribbon of intrinsic stacking fault. Each lies 21 Å from the nearest other, and the cell was strained to cancel its mean stress, except along the line. The two cores are chemically unlike, and can carry opposite charges, which shifts each one's electrostatic potential. One dislocation takes the defect.", "method": "Plane-wave PAW DFT in our DFT code, at 0 K, with no vibrations or spin–orbit coupling. Every run has a cutoff of 330 eV (the middle of its fade, and below the program's default for many elements), with our DFT code's larger frozen core for Sb, and Gaussian smearing of 0.01 eV. r²SCAN relaxed the structures, at its own lattice. The values in HSE06 and a dielectric-dependent r²SCAN hybrid (6.4% exact exchange, which is 1/ε∞ in r²SCAN) are single points on those. Each supercell's energy follows our DFT code's search for lower electronic states, magnetic ones included. The reference is a perfect supercell of 576 atoms with the same length along the line. Forces are under 0.02 eV/Å, at the k-point (¼, ¼, ¼). Charged cells have Kumagai and Oba's correction, with r²SCAN's static permittivity (a mean of 16.8), and the two cells are aligned by the potential at the atoms farthest from the cores. A charge counts only where our own test finds its carriers bound to the defect, and not spread through the cell or along a core. A carrier that only a hybrid's own relaxation would trap is missed.", "search": "At the core the learned potential PET-OMat made 68 relaxations, from unlike sites and from random leaps. At each charge of the main search another learned potential relaxed 48 starts. DFT relaxed 8 structures: the lowest of those and some sites picked for their strain or bonding, and at other charges its own lowest. The perfect crystal was searched likewise, with 5 in DFT.", "known_errors": "This kind of calculation missed its small check against measurements. In Si, r²SCAN binds neutral O 44% and neutral B 90% more strongly than measured, and neutral Au 53% more weakly, though measurements average over sites. A weaker check of sites, mostly against images of nitride alloys, passed with 9 of 10: in eight cases in GaN, AlN and diamond (four from one experiment) r²SCAN puts the solute on the observed side of the core, as its size alone would, and in GaN it picks the dislocation that gathers more Al, but not the one that gathers more Mg. Binding energies in other hosts, and the charge levels, are unchecked. In 15 repeats, a cell with 1.8 times the atoms changed r²SCAN's binding by 0.025 eV (3%) on average, and by up to 0.08 eV (20%) for a charged dopant in GaAs. In 5, a longer line changed it by 0.016 eV (1%) on average. In 29 random cases, two searches from different seeds, one twice as wide and neither with exchanges of atoms, gave main values within 0.05 eV in 25. For a vacancy and an interstitial in SiC they differed by 0.6 and 0.7 eV (19 and 66%). In 6 cases the energy at some charge differed by over 0.1 eV, so the other charges and the levels are less sure. On 67 bindings in 14 semiconductors, r²SCAN in VASP differed by 0.024 eV (2%) on average, and at most by 0.18 eV (43%), for Cu in InP. That leaves out five in which VASP ended in another spin state, and those in which it gave no value. In 58 tests of r²SCAN, PBEsol and RPBE on small cells, these settings gave forces within 0.5% of those at 600 eV with the default cores.", "doubts": ["A charged defect's binding here includes the electrostatic potential of a charged line, which depends on the distance to the other core, and in a real crystal on its screening.", "Some of these results are doubtful; see the notes after them."], "charge": {"at_the_core": -1, "in_the_perfect_crystal": -1}, "binding_energy_eV": {"r²SCAN": 0.43, "HSE06": 0.47, "dielectric-dependent r²SCAN hybrid": 0.45}, "agreement": "All find attraction. They span 0.04 eV, or 9% of their mean size.", "by_charge": {"0": {"r²SCAN at the core": "leaves holes in a band", "r²SCAN in the perfect crystal": "4 Sb + 5 Ga at 2.65–3.20 Å, 4.0 μB, and metastable, as freeing carriers to a band gains 1.92 eV"}, "−1": {"r²SCAN at the core": "4 Sb at 2.71–2.72 Å, 5.0 μB", "r²SCAN in the perfect crystal": "4 Sb at 2.68 Å, 5.0 μB", "binding_eV": {"r²SCAN": 0.43, "HSE06": 0.47}}}, "charge_levels": {"about": "Transitions between the charges that count, in eV above the perfect crystal's valence edge, so with no shallow, hydrogen-like ones. HSE06 has only the charges that r²SCAN makes stable, or nearly so, in or near its gap, at the core or in the crystal. The core's are given only within the window in which the clean core stays neutral, as judged by the clean array's bands and by opening a bond to trap two carriers.", "r²SCAN": {"crystal's_gap": 0.42, "in_the_perfect_crystal": "none found", "window": [0.09, 0.36], "at_the_core": "none found", "binding_eV_with_the_Fermi_level_at_the_window's_ends": [0.43, 0.43]}, "HSE06": {"crystal's_gap": 0.78, "in_the_perfect_crystal": "none found", "window": [0.1, 0.65], "at_the_core": "none found", "binding_eV_with_the_Fermi_level_at_the_window's_ends": [0.47, 0.47]}}, "structures_in_r²SCAN": {"about": "Of the main states. Atoms are given in Å from the guest, with z along the line, and at the core y normal to {111}. The crystal's nearest neighbours are 2.66 Å apart. A Löwdin charge depends on its basis, and suits only a comparison of the two places.", "clean_core": {"period_ang": 8.67, "in_8.67_ang_of_line": {"rings_of_3_4_5_or_7_atoms": {"5": 3}, "atoms_without_their_four_usual_neighbours": {"Sb bonded to 3 Ga and 1 Sb": 2}}, "shortest_and_longest_bonds_ang": {"Ga–Sb": [2.61, 2.76], "Sb–Sb": [2.93, 2.93]}, "least_and_greatest_bond_angle_deg": [92, 123]}, "at_the_core": {"ang_from_the_core's_middle": 2.3, "side": "level with its middle", "clean_site's_Voronoi_volume_percent_over_the_crystal's": 7.0, "clean_site's_neighbours": {"Sb": 4}, "electron's_potential_energy_at_the_clean_site_over_the_far_atoms'_eV": -0.22, "nearest_atoms": "4 Sb at 2.71–2.72 Å", "ang_off_its_site": 0.04, "host_atoms_that_moved_over_0.3_bonds": 0, "Lowdin_charge_e": 1.0, "moment_added_to_the_cell_muB": 5.0, "guest's_Hirshfeld_moment_muB": 4.45, "charge_correction_eV": 0.04, "atoms": ["Mn 0.00 0.00 0.00", "Sb 0.32 2.62 0.62", "Sb -1.26 -0.91 2.22", "Sb -1.46 -0.98 -2.07", "Sb 2.23 -1.11 -1.10", "Ga -0.98 3.50 -1.56", "Ga -0.22 -0.02 -4.18", "Ga 2.20 -3.68 -0.44", "Ga -3.88 -0.02 -1.98", "Ga -1.49 -3.56 2.11", "Ga -3.74 -0.02 2.36", "Ga -0.26 0.00 4.50", "Sb -0.31 -4.50 -0.13", "Ga -1.55 -3.61 -2.27", "Sb 0.25 2.60 -3.76", "Ga 2.84 3.46 0.92", "Ga -0.99 3.56 2.71", "Ga 4.59 -0.06 -0.79", "Sb 2.16 -1.15 -4.00", "Sb -3.54 2.63 -1.69"]}, "in_the_perfect_crystal": {"nearest_atoms": "4 Sb at 2.68 Å", "ang_off_its_site": 0.01, "host_atoms_that_moved_over_0.3_bonds": 0, "Lowdin_charge_e": 0.99, "moment_added_to_the_cell_muB": 5.0, "guest's_Hirshfeld_moment_muB": 4.41, "charge_correction_eV": 0.04, "atoms": ["Mn 0.00 0.00 0.00", "Sb 1.27 -0.90 2.18", "Sb 1.27 -0.90 -2.18", "Sb 0.01 2.68 0.00", "Sb -2.52 -0.90 0.00", "Ga 0.04 -0.02 -4.33", "Ga 0.04 -0.02 4.33", "Ga -3.77 -0.02 -2.15", "Ga -1.23 3.56 -2.15", "Ga -3.77 -0.02 2.15", "Ga -1.23 3.56 2.15", "Ga -2.53 -3.53 0.00", "Ga 1.28 -3.53 2.19", "Ga 1.28 -3.53 -2.19", "Ga 2.49 3.56 0.00", "Ga 3.75 -0.02 2.19", "Ga 3.76 -0.02 -2.19"]}}, "notes_on_the_results": {"doubts": ["Our DFT code warned of gap_may_close in HSE06 and the dielectric-dependent r²SCAN hybrid."]}, "run_times": ["r²SCAN relaxation of the host alone in the dipole's cell, with a search for lower electronic states, in our DFT code (576 atoms): 65 s on one H100.", "a search of a defect's sites and shapes, with the learned potential PET-OMat, 2 runs (576 atoms): 99 to 110 s each on 16 vCPUs (Intel Xeon).", "r²SCAN relaxation of the defect in the dipole's cell, with a search for lower electronic states, in our DFT code, 8 runs (576 atoms): 106 to 195 s each on one H100.", "relaxations with a learned potential, and not DFT, 8 runs (576 atoms): 4 to 8 s each on one shared H100.", "HSE06 single point of the defect in the dipole's cell, with a search for lower electronic states, in our DFT code, 2 runs (576 atoms): 253 to 306 s each on one H100.", "HSE06 single point of the host alone in the dipole's cell, with a search for lower electronic states, in our DFT code (576 atoms): 136 s on one H100.", "r²SCAN relaxation of carriers that the clean core traps, in the dipole's cell, with a search for lower electronic states, in our DFT code, 2 runs (576 atoms): 65 to 72 s each on one H100.", "HSE06 single point of carriers that the clean core traps, in the dipole's cell, with a search for lower electronic states, in our DFT code (576 atoms): 144 s on one H100.", "dielectric-dependent r²SCAN hybrid single point of the defect in the dipole's cell, with a search for lower electronic states, in our DFT code (576 atoms): 262 s on one H100.", "dielectric-dependent r²SCAN hybrid single point of the host alone in the dipole's cell, with a search for lower electronic states, in our DFT code (576 atoms): 178 s on one H100.", "r²SCAN relaxation of the host alone in the perfect supercell, with a search for lower electronic states, in our DFT code (576 atoms): 57 s on one H100.", "r²SCAN relaxation of the defect in the perfect supercell, with a search for lower electronic states, in our DFT code, 5 runs (576 atoms): 106 to 204 s each on one H100.", "HSE06 single point of the defect in the perfect supercell, with a search for lower electronic states, in our DFT code (576 atoms): 316 s on one H100.", "HSE06 single point of the host alone in the perfect supercell, with a search for lower electronic states, in our DFT code (576 atoms): 136 s on one H100.", "dielectric-dependent r²SCAN hybrid single point of the defect in the perfect supercell, with a search for lower electronic states, in our DFT code (576 atoms): 299 s on one H100.", "dielectric-dependent r²SCAN hybrid single point of the host alone in the perfect supercell, with a search for lower electronic states, in our DFT code (576 atoms): 161 s on one H100."]}